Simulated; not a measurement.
{"material": "amorphous Ge₃₈Sb₂₅Se₃₇", "family": "selector and phase-change alloys", "design": {"base": "Ge", "second": "Se", "second_percent": 37, "third": "Sb", "third_percent": 25, "fourth": null, "fourth_percent": 0}, "nominal_atomic_percent": {"Ge": 38.0, "Sb": 25.0, "Se": 37.0}, "method": "One cell of this glass, which learned potentials quenched from the melt and DFT then relaxed. One cell's values scatter about the glass's. The melts were cooled under a load, which was chosen to bring six trial glasses near their measured densities. So fast a quench leaves more disorder than a real glass has, and the composition may really crystallise or unmix. The cells were relaxed in r²SCAN+rVV10 at one k-point, without spin, first by VASP and then more tightly by our DFT code, which moved this cell's atoms by up to 0.72 Å. The density, the neighbours, the spectrum and HSE06's levels are our DFT code's, of the cells as it left them. The moduli, the formation energy and any dielectric constant are VASP's, of the cells as VASP had left them. A cell counts as relaxed if no force is over 0.15 eV/Å. A learned potential proposes how the ions follow a strain or a field, and directions in which it slides are pinned. That can leave one cell's modulus a fifth too high. The moduli are Voigt's averages, an upper bound. Neighbours are counted within 0.4 Å of the sum of their covalent radii but not across four-membered rings, and their means are over the atoms. The mean bond length averages each kind of bond's median. The formation energy is from the elements' crystals and molecules, whose runs had their own cutoff and k-meshes, with no correction. The electrons' responses are plain r²SCAN's. The spectrum is our DFT code's, of independent electrons on a 2×2×2 mesh, with the empty bands raised by HSE06's shift. Tauc's line is fitted where α is 100,000 to 400,000 per cm. The index is at 1550 nm, from that spectrum alone. The index leaves out the defects' absorption, below the Tauc gap or under 0.25 eV in r²SCAN. A nearly gapless cell's index can be a fifth from the others'. In plain r²SCAN this cell's gap is 0.47 eV at Γ, but 0.21 eV on the spectrum's mesh, so a gap at Γ overstates its band gap.", "check_against_measurements": {"summary": "Against measurements on chalcogenide films and glasses, this method's mean error, and its root-mean-square error in a change, were: density 3% low and 4% (32 cases, and 1 with no value); Young's modulus 14% low and 20% (32 cases); index 7% high and 11% (18 cases); dielectric constant κ 4% high and 24% (8 cases, and 2 with no value); Tauc gap 22% low and 29% (27 cases). Over amorphous materials of all sorts, they were 1% high and 2% for 50 bond lengths, and 1% high and 13% for 53 coordination numbers. Between like materials the Tauc gap did no better than predicting no change. There were too few cases to judge dielectric constant κ. No formation energy or thermal conductivity was compared. The check didn't have our DFT code's relaxation, spectra and levels, so the errors with those are untested.", "properties": {"density": {"bar": "met", "least_change_taken_as_resolved": "10%"}, "Young's modulus": {"bar": "missed, with an error in a change of 20%, against a bar of 13% and 44% for predicting no change", "least_change_taken_as_resolved": "22%"}, "refractive index": {"bar": "missed, with an error in a change of 11%, against a bar of 3.5% and 22% for predicting no change", "least_change_taken_as_resolved": "13%"}, "mean bond length": {"bar": "missed, with an error in a change of 2.7% among films, against a bar of 2% and 22% for predicting no change", "least_change_taken_as_resolved": "4%"}, "mean coordination number": {"bar": "missed, with an error in a change of 13% (15% among films), against a bar of 10% and 69% for predicting no change", "least_change_taken_as_resolved": "17%"}}, "failed": {"Tauc gap, between like materials": "an error in a change of 29%, against a bar of 9% and 24% for predicting no change"}}, "atoms_in_the_cell": {"Ge": 39, "Sb": 26, "Se": 38}, "density_g_per_cm3": 5.26, "youngs_modulus_gpa": null, "mean_coordination": 3.068, "mean_bond_length_angstrom": 2.576, "formation_energy_ev_per_atom": -0.032, "refractive_index": 4.471, "tauc_gap_ev": 0.463, "bulk_modulus_gpa": null, "shear_modulus_gpa": null, "hse06_gap_between_levels_at_gamma_ev": 0.69, "failures": ["It gave no response to a field. The electrons didn't reach self-consistency."], "structure_from_the_learned_potential": {"cubic_cell_side_angstrom": 14.165, "positions_angstrom": {"Ge": [[1.28, 0.603, 8.743], [6.678, 13.865, 9.788], [4.594, 2.338, 7.832], [0.063, 13.052, 3.159], [5.679, 9.518, 12.212], [11.514, 8.931, 5.59], [1.824, 5.322, 5.568], [1.751, 7.954, 11.427], [5.544, 10.891, 0.133], [8.307, 11.626, 2.536], [3.346, 11.356, 9.404], [3.708, 8.498, 6.768], [10.754, 7.574, 12.24], [11.039, 6.265, 1.065], [3.735, 9.284, 10.709], [12.431, 7.948, 14.043], [5.079, 0.517, 0.841], [12.999, 10.246, 0.604], [2.888, 0.831, 10.594], [2.024, 12.081, 5.893], [9.424, 8.571, 10.401], [3.797, 4.83, 11.921], [13.997, 6.78, 8.623], [9.805, 1.5, 7.688], [11.005, 13.622, 0.845], [4.713, 3.556, 14.03], [12.862, 3.942, 12.677], [0.338, 12.395, 11.929], [13.286, 1.786, 11.561], [7.423, 10.098, 10.527], [1.664, 0.331, 6.28], [7.867, 13.029, 6.315], [0.759, 8.816, 3.451], [11.737, 12.688, 5.999], [6.171, 7.238, 13.288], [10.288, 6.197, 3.421], [7.932, 1.864, 9.296], [0.514, 7.076, 13.523], [10.058, 4.752, 9.72]], "Sb": [[0.747, 12.168, 9.264], [5.086, 4.71, 4.634], [4.063, 7.748, 2.117], [13.488, 0.378, 1.123], [10.783, 11.303, 13.753], [4.737, 7.45, 9.046], [11.395, 3.666, 0.744], [11.352, 9.738, 8.914], [6.752, 0.957, 2.928], [7.832, 7.033, 5.984], [7.978, 3.592, 1.979], [3.393, 12.568, 0.299], [2.722, 12.946, 3.328], [10.871, 0.572, 11.233], [4.292, 11.12, 6.87], [1.161, 7.877, 6.044], [1.259, 0.631, 12.738], [8.698, 4.424, 4.646], [12.206, 5.765, 10.847], [4.524, 13.004, 11.207], [2.489, 1.623, 4.045], [12.461, 3.423, 4.692], [1.216, 10.526, 13.549], [13.873, 10.985, 6.714], [12.91, 10.654, 3.301], [13.844, 3.103, 2.148]], "Se": [[7.309, 12.477, 0.351], [3.198, 2.126, 1.1], [6.572, 12.575, 4.174], [0.872, 4.687, 13.337], [14.159, 8.838, 10.012], [9.805, 0.907, 13.568], [9.224, 6.359, 13.64], [6.035, 5.615, 11.449], [3.709, 7.221, 13.724], [0.705, 6.978, 1.864], [5.821, 13.931, 7.561], [9.842, 13.646, 2.861], [11.612, 7.442, 7.684], [5.813, 4.934, 1.639], [13.958, 2.397, 9.365], [8.511, 6.576, 9.375], [10.031, 10.53, 6.791], [2.791, 4.872, 3.431], [11.503, 14.014, 8.101], [10.63, 3.787, 7.595], [8.852, 1.073, 5.58], [6.76, 3.518, 8.017], [5.359, 7.667, 5.032], [13.632, 0.317, 5.082], [2.754, 9.912, 2.748], [9.351, 8.321, 4.194], [12.041, 12.235, 11.64], [6.157, 9.289, 1.813], [3.74, 4.815, 6.983], [12.445, 6.055, 4.453], [6.315, 1.827, 13.431], [8.984, 3.087, 11.1], [4.302, 2.719, 10.389], [2.291, 6.002, 10.068], [8.464, 12.273, 10.149], [0.307, 3.657, 6.319], [6.633, 9.384, 8.389], [5.023, 1.868, 4.749]]}}, "structure_relaxed_by_dft": {"cubic_cell_side_angstrom": 14.163, "positions_angstrom": {"Ge": [[1.379, 0.634, 8.748], [6.878, 13.99, 10.552], [4.75, 2.12, 8.085], [0.122, 13.188, 3.158], [5.57, 9.344, 12.135], [11.266, 9.177, 5.22], [1.858, 5.421, 5.484], [1.608, 7.696, 10.86], [5.485, 10.849, 14.123], [8.224, 11.644, 2.559], [3.134, 11.171, 9.375], [3.672, 8.573, 6.633], [11.107, 8.191, 12.207], [11.213, 6.413, 0.927], [3.653, 9.053, 10.545], [13.291, 7.778, 0.424], [4.955, 0.404, 0.661], [13.339, 10.252, 0.561], [2.869, 0.744, 10.714], [1.99, 12.137, 5.84], [9.398, 8.532, 10.344], [3.837, 4.763, 12.086], [13.877, 6.48, 8.571], [9.904, 1.551, 7.858], [10.958, 13.424, 0.877], [4.915, 3.609, 14.14], [12.808, 4.011, 12.484], [0.217, 12.525, 11.845], [13.218, 1.823, 11.41], [7.36, 9.943, 10.534], [1.743, 0.386, 6.319], [7.864, 13.171, 6.648], [0.78, 8.919, 3.63], [11.751, 12.866, 5.885], [5.927, 7.109, 13.322], [10.422, 6.181, 3.284], [8.049, 1.909, 9.482], [0.991, 6.882, 13.115], [10.203, 4.812, 9.77]], "Sb": [[0.673, 12.235, 9.183], [5.188, 4.882, 4.788], [4.321, 7.756, 2.397], [13.315, 0.409, 1.139], [10.97, 11.021, 13.764], [4.812, 7.416, 8.772], [11.132, 3.813, 0.404], [10.824, 9.938, 8.509], [6.452, 0.807, 2.957], [8.49, 7.073, 6.369], [8.123, 3.193, 2.26], [3.192, 12.34, 13.98], [2.733, 12.998, 3.327], [10.83, 0.534, 11.236], [4.225, 11.185, 6.889], [1.092, 7.92, 6.117], [1.163, 0.817, 12.767], [9.045, 4.358, 4.72], [12.245, 6.028, 10.893], [4.297, 12.715, 11.227], [2.516, 1.679, 4.087], [12.225, 3.334, 4.815], [1.224, 10.379, 13.029], [13.757, 11.063, 6.712], [13.039, 10.793, 3.162], [13.347, 3.114, 2.104]], "Se": [[7.243, 12.453, 0.315], [3.247, 2.183, 1.056], [6.607, 12.737, 4.366], [0.846, 4.464, 13.3], [14.042, 8.81, 9.655], [9.791, 0.729, 13.567], [9.434, 7.361, 13.812], [6.052, 5.584, 11.48], [3.338, 6.977, 13.979], [0.287, 6.97, 2.374], [5.85, 13.924, 8.246], [9.665, 13.703, 2.814], [11.045, 7.594, 7.233], [6.218, 4.866, 1.719], [13.904, 2.297, 9.177], [8.497, 6.475, 9.347], [9.606, 10.734, 6.311], [2.968, 5.042, 3.383], [11.451, 13.875, 8.134], [10.939, 3.778, 7.752], [8.872, 1.11, 5.76], [6.834, 3.489, 8.141], [5.375, 7.758, 5.045], [13.657, 0.394, 5.144], [2.811, 9.828, 2.782], [9.29, 8.226, 3.958], [11.966, 12.158, 11.594], [6.178, 9.498, 1.8], [3.692, 4.81, 6.928], [12.276, 5.945, 4.781], [6.558, 1.893, 13.697], [9.215, 3.197, 11.219], [4.434, 2.502, 10.606], [1.914, 5.743, 9.526], [8.511, 12.023, 10.314], [0.383, 3.675, 6.128], [6.61, 9.357, 8.319], [5.02, 1.936, 4.826]]}}, "structure_as_vasp_had_left_it": {"cubic_cell_side_angstrom": 14.152, "positions_angstrom": {"Ge": [[1.388, 0.649, 8.747], [6.858, 14.038, 10.51], [4.77, 2.123, 7.973], [0.126, 13.182, 3.156], [5.684, 9.351, 12.108], [11.318, 8.955, 5.301], [1.818, 5.411, 5.366], [1.674, 7.69, 10.904], [5.521, 10.813, 14.105], [8.187, 11.545, 2.586], [3.197, 11.16, 9.385], [3.734, 8.532, 6.733], [11.101, 8.142, 12.27], [11.028, 6.406, 1.054], [3.721, 9.056, 10.591], [13.118, 7.79, 0.468], [4.917, 0.39, 0.681], [13.239, 10.258, 0.622], [2.888, 0.745, 10.703], [2.06, 12.132, 5.848], [9.482, 8.606, 10.356], [3.75, 4.658, 11.882], [13.793, 6.689, 8.39], [9.937, 1.565, 7.844], [10.928, 13.41, 0.868], [4.9, 3.583, 14.042], [12.809, 4.061, 12.506], [0.209, 12.497, 11.864], [13.228, 1.859, 11.444], [7.426, 10.002, 10.485], [1.785, 0.4, 6.314], [7.897, 13.092, 6.641], [0.806, 8.957, 3.592], [11.749, 12.83, 5.919], [5.976, 7.073, 13.246], [10.104, 6.058, 3.385], [8.069, 1.943, 9.444], [0.903, 6.935, 13.157], [10.189, 4.881, 9.768]], "Sb": [[0.722, 12.224, 9.193], [5.135, 4.754, 4.573], [4.245, 7.669, 2.183], [13.29, 0.415, 1.131], [10.909, 11.024, 13.732], [4.7, 7.237, 8.888], [11.088, 3.822, 0.412], [11.093, 9.948, 8.611], [6.547, 0.733, 2.88], [7.809, 7.22, 6.177], [8.149, 3.237, 2.426], [3.228, 12.324, 13.987], [2.747, 12.986, 3.308], [10.818, 0.579, 11.246], [4.304, 11.156, 6.906], [1.162, 7.93, 6.065], [1.181, 0.79, 12.783], [8.564, 4.392, 5.042], [12.281, 6.051, 10.853], [4.345, 12.722, 11.239], [2.485, 1.681, 4.044], [12.23, 3.312, 4.802], [1.17, 10.362, 13.111], [13.811, 11.076, 6.722], [13.007, 10.805, 3.247], [13.342, 3.125, 2.09]], "Se": [[7.262, 12.421, 0.357], [3.205, 2.148, 1.014], [6.589, 12.681, 4.397], [0.864, 4.507, 13.332], [14.152, 8.85, 9.643], [9.748, 0.751, 13.576], [9.341, 7.36, 13.797], [5.993, 5.547, 11.382], [3.366, 7.036, 13.887], [0.269, 7.005, 2.366], [5.879, 13.926, 8.174], [9.693, 13.569, 2.859], [11.371, 7.607, 7.47], [6.216, 4.815, 1.703], [13.948, 2.357, 9.221], [8.536, 6.578, 9.41], [9.82, 10.661, 6.408], [2.834, 4.97, 3.241], [11.509, 13.915, 8.159], [10.92, 3.819, 7.742], [8.925, 1.046, 5.745], [6.854, 3.521, 8.067], [5.431, 7.752, 5.037], [13.689, 0.411, 5.137], [2.877, 9.807, 2.772], [9.151, 8.214, 4.055], [11.944, 12.179, 11.586], [6.187, 9.358, 1.723], [3.646, 4.742, 6.78], [12.118, 5.908, 4.682], [6.51, 1.812, 13.635], [9.205, 3.231, 11.204], [4.483, 2.494, 10.537], [2.243, 5.815, 9.523], [8.515, 12.124, 10.331], [0.328, 3.678, 6.103], [6.563, 9.408, 8.339], [5.038, 1.938, 4.699]]}}, "electronic_dielectric_constant": null, "notes_on_the_results": {"why_null": "Values of youngs_modulus_gpa, bulk_modulus_gpa and shear_modulus_gpa that aren't known to be sound are left out."}, "run_times": ["melt and quench on a learned NEP in LAMMPS, and an anneal on PET-MAD-S 1.6, 6 runs (97 to 103 atoms): 874 to 1,214 s each on 4 vCPUs (AMD EPYC).", "r²SCAN+rVV10 relaxation in our DFT code, 6 runs (97 to 103 atoms): 48 to 242 s each on 8 vCPUs (AMD EPYC).", "r²SCAN optical spectrum and HSE06 levels in our DFT code, 6 runs (97 to 103 atoms): 113 to 227 s each on 16 vCPUs (AMD EPYC)."]}